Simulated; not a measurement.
{"formula": "C6H4O2NCl", "space_group": "P-1", "property": "electric field gradients and quadrupole couplings", "method": {"name": "r²SCAN+rVV10", "program": "dft", "known_error": "In our tests on 74 crystals, 83 quadrupole couplings of various elements lay typically 10% from the measured ones, and within 25% four times in five, though small ones can be far off."}, "notes": ["The gradients are for atoms at rest. Vzz is the tensor's principal value of largest size. A coupling is the size of eQVzz/h, for the isotope's tabulated quadrupole moment Q (Stone, IAEA, INDC(NDS)-0833, 2021). A site's number counts its element's sites in the structure's order.", "Our tests had no ²H, and no ¹⁴N in a molecule. Where water or a CH₃, NH₃ or NH₄ group turns, a measured coupling is an average, and can be far smaller.", "The remaining notes are on the crystal's structure and ground state.", "In a crystal of molecules, the gap in r²SCAN+rVV10 was typically 35 to 45% narrower than by G₀W₀ in our tests."], "caution": "Some of these results are doubtful; see the notes after them.", "structure": {"cell": {"a": 6.974, "b": 7.185, "c": 7.446, "alpha": 63.57, "beta": 69.61, "gamma": 65.04}, "sites": [["C", "2i", 0.2042, 0.2732, 0.3389], ["C", "2i", 0.2064, 0.2335, 0.5379], ["C", "2i", 0.2412, 0.0211, 0.6825], ["C", "2i", 0.2438, 0.9835, 0.897], ["C", "2i", 0.2697, 0.9069, 0.4128], ["C", "2i", 0.2726, 0.8548, 0.616], ["H", "2i", 0.1805, 0.4365, 0.2236], ["H", "2i", 0.1849, 0.366, 0.5831], ["H", "2i", 0.2518, 0.1315, 0.0587], ["H", "2i", 0.2963, 0.7809, 0.356], ["O", "2i", 0.2258, 0.818, 0.042], ["O", "2i", 0.2659, 0.1508, 0.9075], ["N", "2i", 0.2363, 0.1105, 0.2788], ["Cl", "2i", 0.3228, 0.5825, 0.7662]], "relaxed_in": "r²SCAN+rVV10", "starting_structure": "a measured one from the Crystallography Open Database"}, "values": {"sites": {"C1": {"Vzz_1e21_V_per_m2": 2.93, "asymmetry": 0.88}, "C2": {"Vzz_1e21_V_per_m2": 3.29, "asymmetry": 0.22}, "C3": {"Vzz_1e21_V_per_m2": 2.67, "asymmetry": 0.28}, "C4": {"Vzz_1e21_V_per_m2": 3.29, "asymmetry": 0.65}, "C5": {"Vzz_1e21_V_per_m2": 2.79, "asymmetry": 0.76}, "C6": {"Vzz_1e21_V_per_m2": -3.24, "asymmetry": 0.36}, "H1": {"Vzz_1e21_V_per_m2": 2.69, "asymmetry": 0.09, "isotope": "2H", "quadrupole_coupling_size_MHz": 0.186, "highest_NQR_line_MHz": 0.143}, "H2": {"Vzz_1e21_V_per_m2": 2.84, "asymmetry": 0.04, "isotope": "2H", "quadrupole_coupling_size_MHz": 0.196, "highest_NQR_line_MHz": 0.149}, "H3": {"Vzz_1e21_V_per_m2": 1.51, "asymmetry": 0.22, "isotope": "2H", "quadrupole_coupling_size_MHz": 0.105, "highest_NQR_line_MHz": 0.084}, "H4": {"Vzz_1e21_V_per_m2": 2.71, "asymmetry": 0.07, "isotope": "2H", "quadrupole_coupling_size_MHz": 0.187, "highest_NQR_line_MHz": 0.144}, "O1": {"Vzz_1e21_V_per_m2": -15.2, "asymmetry": 0.04, "isotope": "17O", "quadrupole_coupling_size_MHz": 9.4, "highest_NQR_line_MHz": 2.82}, "O2": {"Vzz_1e21_V_per_m2": 12.2, "asymmetry": 0.14, "isotope": "17O", "quadrupole_coupling_size_MHz": 7.56, "highest_NQR_line_MHz": 2.26}, "N": {"Vzz_1e21_V_per_m2": -8.15, "asymmetry": 0.29, "isotope": "14N", "quadrupole_coupling_size_MHz": 4.03, "highest_NQR_line_MHz": 3.31}, "Cl": {"Vzz_1e21_V_per_m2": 36.8, "asymmetry": 0.21, "Vzz_axis": "towards a neighbouring C", "isotope": "35Cl", "quadrupole_coupling_size_MHz": 72.7, "highest_NQR_line_MHz": 36.6}}}, "ground_state": {"method": "r²SCAN+rVV10", "program": "dft", "energy_above_hull_meV_per_atom": 287, "magnetic_order": "none"}, "notes_on_the_results": {"notes": ["By Löwdin's projections, Cl's p orbital along the axis of Vzz holds 1.24 electrons, and the two across it 1.92 each on average. These counts move charge from anions to cations, so they compare only between sites with like neighbours, and to about 0.03 electron. In our tests such counts followed large changes of a gradient, but not always those of about 10%.", "Where the asymmetry is near 1, Vzz's sign and axis say little.", "The remaining notes are on the crystal's structure and ground state.", "Another structure of this formula, a measured one (COD 2205754) in space group Pna2_1, made of separate C₆H₄O₂NCl molecules whose atoms are bonded differently, lies 8 meV per atom below the crystal."]}, "run_times": {"this_property": ["r²SCAN+rVV10 single point with electric field gradients (28 atoms, 150 k-points): 8 s on 16 vCPUs (AMD EPYC).", "r²SCAN+rVV10 single point (28 atoms, 150 k-points): 16 s on 16 vCPUs (AMD EPYC).", "Together these used 6.4 vCPU-minutes."]}}